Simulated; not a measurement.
{"fragment": "Ru(CH3C(CH)C(CH2)CH3)", "formula": "RuC6H9", "face": "Ru(0001)", "about": "Part of a network of reactions for the thermal atomic layer deposition of Ru on itself. The slab was cut from the crystal at rev-vdW-DF2's lattice (a = 2.711, c = 4.276 Å), and is 6.4 Å thick, with its lowest 50% of atoms held. In rev-vdW-DF2's tests of this slab with Cl, CO and an adatom, a finer k-mesh than the energies' moved an energy of adsorption by up to 0.01 eV (0.5%), a wider cell (where the site was the same) by 0.01 eV (0.6%), and more held layers by 0.07 eV (3.3%), where the percentages are of those energies' mean size.", "method": "Plane-wave PAW DFT. rev-vdW-DF2 made the structures and vibrations, from starts that learned potentials proposed, and r²SCAN+rVV10, optB88-vdW and RPBE are single points on those structures. optB88-vdW is close kin to rev-vdW-DF2, so their agreement shows little, and RPBE has no dispersion, so it binds large fragments too weakly. A star marks what is adsorbed. Each fragment is alone in its cell on a clean face, where a film that grows is crowded and rough. Energies are electronic, with no zero-point energy unless they say so. The slab is Ru64, with its lowest 32 atoms held, in a cell of 1.02 nm² by 25 Å, with a dipole correction. Its k-mesh is 2×2 shifted for structures and 3×3 shifted for energies, which are extrapolated from a Gaussian smearing of 0.2 eV. Each energy had a search for lower electronic states. rev-vdW-DF2's also tested for a magnet, and the other methods have spin only where it found one. Free molecules and solids were relaxed in rev-vdW-DF2 too, in cells and meshes of their own, and each method has one cutoff for them and the slab. Atoms count as bonded within 1.22 times the sum of their covalent radii plus 0.1 Å, and hollows of different stacking aren't told apart. Wavenumbers are with the slab held still, so by the reduced mass the stretch of a bond to one of its atoms is too low, by up to about half where that atom is much the lighter.", "search": "The learned potential PET-MAD relaxed 64 starts, which were made by docking it at random sites. It then tried 32 changes to the lowest. Another learned potential relaxed 96 more starts. DFT relaxed 5 of the proposed structures.", "known_errors": ["Against 9 binding energies of H, O and small molecules on Ru, Rh and Ir, derived from measurements, the mean absolute error was 0.33 eV (29% of the mean size) in rev-vdW-DF2, 0.49 (43%) in r²SCAN+rVV10, 0.33 (29%) in optB88-vdW and 0.29 (25%) in RPBE. In rev-vdW-DF2, all of them were too strong. RPBE's error is mostly that of NH₃ and two alkanes, which it binds too weakly or not at all. In rev-vdW-DF2, 7 differences between them of over 0.2 eV (0.61 on average) were 25% off, and 100% had the right sign. So rev-vdW-DF2 missed our pass mark (0.2 eV and 25%, with differences under 50% off and 85% right in sign). Trends between faces are barely tested. No measured case had a halogen, a precursor or a large ligand, or was on Mo or a compound.", "In all 26 whole reactions that were checked against tabulated enthalpies (of metal halides, carbonyls and RuO₄), all four methods put the way from the gaseous precursor to the film too far uphill, by a mean 1.6 to 1.9 eV a molecule (47% to 57% of the mean size). Their spread doesn't show this error, and how it's shared among the steps is unknown.", "A random 75 early fragments were searched again, about three times as hard and from another seed. In rev-vdW-DF2 that found a state over 0.1 eV lower (3% of a mean formation energy) in 6 of them, by at most 0.8 eV. The larger ones among them had had about 50 to 65 starts on PET-MAD, where later ones have 112."], "first_starts_that_became_something_else_on_PET-MAD": {"Ru* + CH3C(CH)C(CH2)CH3*": 3, "RuH(CH3C(CH)C(CH)CH3)*": 2, "Ru(CH3C(CH)C(CH)CH3)* + H*": 2, "RuH(CH3C(CH)CCH3)(CH)*": 1}, "formation_energy_eV": {"reaction": "Ru(solid) + 6 CH4(g) → Ru(CH3C(CH)C(CH2)CH3)* + 7.5 H2(g)", "rev-vdW-DF2": 5.16, "r²SCAN+rVV10": 5.58, "optB88-vdW": 5.16, "RPBE": 7.29, "range": "2.13 eV, 37% of their mean size (0.42 eV without RPBE)", "signs": "agree"}, "in_rev-vdW-DF2": {"bonded": "Ru to 3 Ru; C to 3 Ru; H to 1 Ru; C to 1 Ru", "bonds_to_the_slab_Å": {"Ru1–Ru(s)": [2.31, 2.44, 2.54], "C2–Ru(s)": [2.05, 2.18, 2.26], "H3–Ru(s)": [1.91], "C4–Ru(s)": [2.38]}, "own_bonds_Å": {"C2–H3": 1.18, "C2–C4": 1.43, "C4–C5": 1.52, "Ru1–C9": 2.23, "C4–C9": 1.5, "Ru1–C10": 2.12, "C9–C10": 1.43, "C9–C13": 1.52}, "bader_charge_e": -0.39, "bader_charges_e": {"Ru1": 0.17, "C2": -0.4, "C4": -0.06, "C5": 0.02, "C9": -0.08, "C10": -0.19, "C13": 0.02}, "work_function_eV": {"clean": 5.3, "with_it": 4.38}, "d_band_centre_of_the_bonded_atoms_when_clean_eV": -1.46, "largest_move_of_a_slab_atom_Å": 0.17, "wavenumbers_cm-1": "65 93 113 134 158 172 203 211 229 239 295 319 394 408 441 521 550 565 653 712 758 842 887 945 977 982 1004 1070 1202 1247 1285 1311 1347 1348 1405 1412 1419 1427 1437 2169 2896 2905 2968 2972 2993 3002 3007 3087", "poses_and_their_eV_above_it_on_the_structures_mesh": [["Ru to 3 Ru; C to 3 Ru; H to 1 Ru; C to 1 Ru", 0.0], ["Ru to 3 Ru; C to 3 Ru", 0.02], ["Ru to 3 Ru; C to 3 Ru; H to 1 Ru", 0.12], ["Ru to 3 Ru; C to 3 Ru; H to 1 Ru; C to 1 Ru", 0.28], ["Ru to 4 Ru; C to 3 Ru; H to 1 Ru; C to 1 Ru", 0.3]], "structure_Å": "Ru1 0.00 0.00 1.77; C2 1.56 -3.64 1.55; H3 1.61 -4.78 1.86; C4 0.62 -2.98 2.40; C5 -0.38 -3.82 3.18; H6 -0.45 -4.83 2.75; H7 -0.07 -3.90 4.24; H8 -1.39 -3.38 3.16; C9 0.89 -1.63 2.99; C10 -0.14 -0.91 3.68; H11 0.15 -0.21 4.47; H12 -1.15 -1.32 3.78; C13 2.32 -1.36 3.42; H14 3.05 -1.62 2.63; H15 2.47 -0.31 3.70; H16 2.56 -1.98 4.30; Ru(s) -1.39 -0.67 0.04; Ru(s) 1.60 -0.62 0.03; Ru(s) 0.13 1.87 0.06; Ru(s) 1.49 -5.30 0.02; Ru(s) 0.11 -2.95 0.08; Ru(s) 2.81 -2.96 0.07"}, "run_times": ["a search for a fragment's poses with the learned potential PET-MAD (80 atoms): 311 s on 16 vCPUs (AMD EPYC).", "relaxations with a learned potential, and not DFT (80 atoms): 24 s on one shared H100.", "rev-vdW-DF2 relaxation of a slab, 6 runs (64 to 80 atoms): 29 to 193 s each on 16 vCPUs (AMD EPYC).", "rev-vdW-DF2 single point on a slab, with a search for lower electronic states, 4 runs (64 to 80 atoms): 18 to 349 s each on 16 vCPUs (AMD EPYC).", "r²SCAN+rVV10 single point on a slab, with a search for lower electronic states, 2 runs (64 to 80 atoms): 115 to 145 s each on 16 vCPUs (AMD EPYC).", "optB88-vdW single point on a slab, with a search for lower electronic states, 2 runs (64 to 80 atoms): 35 to 63 s each on 16 vCPUs (AMD EPYC).", "RPBE single point on a slab, with a search for lower electronic states, 2 runs (64 to 80 atoms): 31 to 39 s each on 16 vCPUs (AMD EPYC).", "rev-vdW-DF2 force constants of an adsorbate by finite differences in the DFT code, 3 runs (80 atoms): 385 to 452 s each on 16 vCPUs (AMD EPYC)."]}